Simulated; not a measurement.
{"material": "amorphous SiO₂/largely crystalline HfO₂ with an oxide layer of 75% Zr and 25% Pr", "family": "dipole layers between amorphous silica and largely crystalline hafnia", "design": {"dopant": "Pr", "codopant": "Zr", "share": 75}, "added_cations_1e14_per_cm2": {"Pr": 1.81, "Zr": 5.44}, "method": "Learned potentials made this structure. NEP89 quenched the two films, and PET-MAD relaxed them, and then, with every mass set to 25 u, melted the middle of the stack at 5000 K, held it at 3200 K for 4.5 ps, cooled it to 1400 K in 9 ps and then to 100 K, and relaxed it. r²SCAN in our DFT code at 500 eV (PAW, Γ point, dipole correction) then relaxed it for up to 12 steps, towards 0.12 eV/Å. Atoms tagged 0 stayed where the potentials put them, and those tagged 2 moved as one body. The undoped stacks' and crystalline oxides' values were calculated beforehand in our DFT code, with the same PAW files. A threshold shift is the vacuum step of a blank, which is the same stack with a layer of HfO₂, less this stack's. The learned potential is poor for open 4f shells, so it melted La in place of Pr, and only the DFT relaxation tells the two apart. There Pr is trivalent, with its 4f electrons held in the core, so their levels are left out of the gap.", "check_against_measurements": "This method missed its check: for six elements, differences between mean shifts were 0.32 V off, where 0.25 was allowed and predicting no change gives 0.44. That supports a large change's direction, and not its size. The other quantities are unchecked. No measured shift was compared for Pr. No measured shift was compared for Zr.", "limits": "There is no silicon channel, gate metal or fixed charge, and the layer was put at the interface by hand. The potentials have no explicit long-range electrostatics. PET-MAD's energies favour large dipoles more than r²SCAN's do, so it probably exaggerates differences between layers. The slab's free faces can set its gap. The melt's height is fixed by an assumed volume for each oxide, which the added thickness mostly repeats.", "note": "This is one small glass. Its step scatters from glass to glass by 0.6 to 1.2 V, depending on the layer, so only the mean of many is a prediction. A state's shares are as our DFT code divides it among the atoms, and another division would give other shares.", "caution": "Some of these results are doubtful; see the notes after them.", "zero_of_the_shifts": "The blank only adds HfO₂ to HfO₂, which should shift nothing, yet its vacuum step lies 0.26 ± 0.05 V from that of the stack with no layer, for an unknown cause. So the zero of these shifts is unsure by about that much, and those from the blank were mostly more negative than the measured ones.", "threshold_shift_of_all_cells_V": {"mean": -0.261, "standard_error": 0.068, "cells": 128, "mean_from_the_stack_with_no_layer": 0.004}, "r2SCAN": {"vacuum_step_hafnia_less_silica_eV": -1.871, "slab_gap_eV": 3.693, "highest_filled_state_shares": {"Si": 0.04, "O": 0.95, "Hf": 0.0, "Zr": 0.0, "Pr": 0.01}, "lowest_empty_state_shares": {"Si": 0.0, "O": 0.39, "Hf": 0.53, "Zr": 0.08, "Pr": 0.0}, "threshold_shift_V": -0.271, "largest_force_left_eV_per_angstrom": 0.086, "dopants": {"Pr": {"effective_coordination_number": 6.08, "oxygen_bond_angstrom": 2.43, "share_of_its_oxygens_on_Si": 0.38, "share_of_its_oxygens_on_Hf": 0.69}, "Zr": {"effective_coordination_number": 5.67, "oxygen_bond_angstrom": 2.11, "share_of_its_oxygens_on_Si": 0.23, "share_of_its_oxygens_on_Hf": 0.69}}, "Si_O_Si_bridges": 42, "oxygens_on_one_Si": 12, "O_O_bonds": 0}, "structure_from_the_learned_potentials": {"cell_angstrom": [10.5, 10.5, 29.0], "elements": "Si Si O O O Si O Si Si O O Si O O Si O O O O O O Si O O Si Si Si Si O O O Si O O O O Si O Si O O O O O Si O O O Si O O Si O Si O O Si O O O Si O Si O O O O O Si O Si O Hf O Hf O O O O O O O O O Hf Hf Hf Hf O O O O O O O Hf Hf Hf O O O O O Hf Hf O O O O Hf O Hf O O O Hf O Hf Hf O Hf O O Hf O O O O Hf Hf Hf O Hf O O O O O Hf O Hf O O O O O O Zr O Zr O Zr O Zr Zr O O O Zr O Pr O O O O Pr O", "tags": "11010011101110000100101101000010011000100000001101111100010111110011101111111111112121212122211211222122222122221212212212121221212111212111122211111111111111111111111", "positions_angstrom": [[8.965, 6.604, 12.798], [5.759, 7.567, 9.463], [6.332, 1.3, 5.147], [3.92, 4.569, 11.57], [5.314, 8.679, 8.355], [4.929, 1.329, 6.001], [4.613, 1.856, 11.724], [6.995, 3.382, 10.001], [0.818, 7.125, 16.223], [9.841, 3.925, 6.874], [6.524, 4.617, 10.949], [8.215, 1.194, 11.974], [1.471, 3.494, 11.361], [1.359, 10.039, 5.394], [8.41, 9.022, 7.342], [3.289, 8.158, 5.574], [5.456, 6.79, 6.371], [7.62, 2.121, 10.795], [3.045, 9.826, 7.587], [9.927, 9.384, 6.912], [4.517, 6.649, 9.925], [8.284, 3.799, 7.336], [3.055, 2.431, 9.557], [8.48, 10.169, 11.389], [10.483, 0.13, 6.039], [1.413, 7.114, 13.389], [7.74, 1.018, 5.922], [6.879, 6.454, 7.065], [4.402, 2.863, 6.081], [0.426, 1.409, 6.909], [1.261, 8.687, 16.122], [3.821, 6.833, 6.353], [3.861, 0.31, 5.311], [1.641, 6.478, 14.948], [9.222, 4.949, 12.78], [8.003, 7.577, 6.736], [0.567, 2.962, 7.301], [3.082, 6.84, 7.832], [1.513, 2.36, 10.152], [7.867, 2.301, 6.908], [8.279, 9.181, 8.934], [9.19, 0.723, 5.168], [6.716, 6.516, 8.684], [3.444, 5.372, 5.727], [4.472, 10.071, 8.36], [1.948, 3.514, 6.726], [8.233, 3.194, 14.532], [4.378, 0.203, 9.846], [2.856, 9.693, 5.957], [2.088, 8.488, 13.0], [5.648, 2.691, 9.392], [3.456, 5.817, 8.998], [6.494, 8.406, 10.644], [9.467, 3.438, 13.49], [8.104, 3.951, 8.928], [0.556, 2.949, 8.919], [3.469, 4.04, 6.676], [10.3, 7.281, 13.386], [7.447, 10.14, 6.704], [4.087, 7.5, 14.825], [5.398, 5.038, 12.077], [1.379, 0.94, 10.872], [2.338, 4.849, 11.38], [0.324, 3.209, 14.376], [3.98, 4.497, 8.182], [5.157, 0.792, 7.535], [2.177, 5.521, 9.906], [9.463, 2.118, 12.491], [4.457, 1.852, 10.108], [7.414, 4.981, 6.64], [8.09, 8.808, 10.572], [8.713, 7.473, 11.379], [7.321, 1.152, 19.58], [9.626, 5.786, 19.036], [7.704, 6.862, 19.71], [6.459, 8.605, 15.693], [4.4, 5.315, 18.616], [7.265, 2.652, 18.139], [7.155, 1.043, 13.196], [1.645, 6.302, 17.408], [5.862, 2.422, 20.302], [9.345, 7.938, 20.255], [2.368, 9.567, 23.844], [5.82, 2.433, 15.812], [2.366, 2.883, 22.318], [2.209, 9.852, 17.502], [5.865, 8.132, 22.324], [8.822, 4.059, 18.546], [4.116, 6.729, 21.838], [9.199, 0.28, 19.622], [9.367, 9.563, 23.849], [7.615, 9.251, 22.031], [2.365, 1.507, 23.791], [9.574, 2.834, 20.02], [3.725, 1.855, 14.237], [4.118, 0.218, 23.416], [0.493, 1.967, 15.94], [0.476, 1.234, 19.712], [2.366, 6.758, 23.794], [0.616, 9.25, 22.028], [0.619, 6.73, 21.837], [2.438, 8.052, 20.278], [0.616, 4.001, 22.026], [5.866, 2.884, 22.319], [7.617, 0.216, 23.417], [2.364, 4.316, 23.845], [7.614, 6.731, 21.838], [4.299, 2.686, 18.261], [4.115, 1.48, 21.835], [7.616, 5.467, 23.417], [0.618, 1.479, 21.833], [9.366, 2.883, 22.318], [2.202, 5.567, 19.814], [5.867, 4.312, 23.848], [5.683, 10.432, 19.474], [4.116, 5.467, 23.419], [7.617, 1.479, 21.834], [5.781, 9.316, 17.492], [0.617, 5.466, 23.416], [9.367, 6.754, 23.791], [0.694, 7.02, 19.639], [4.116, 4.001, 22.03], [1.858, 2.973, 17.104], [9.366, 8.133, 22.322], [7.06, 5.04, 19.166], [4.119, 9.253, 22.027], [9.366, 1.503, 23.787], [0.756, 8.654, 18.53], [2.367, 8.134, 22.321], [3.972, 6.94, 19.736], [0.617, 0.218, 23.414], [3.866, 4.314, 16.39], [4.155, 1.286, 19.744], [5.733, 4.101, 13.357], [5.866, 9.561, 23.853], [3.997, 8.025, 17.838], [9.367, 4.314, 23.846], [2.426, 0.236, 19.425], [5.536, 2.185, 13.488], [5.845, 7.676, 20.153], [2.71, 4.082, 18.554], [5.867, 1.501, 23.786], [7.617, 4.001, 22.028], [5.863, 6.752, 23.794], [7.79, 4.795, 16.73], [5.444, 6.579, 12.49], [9.606, 2.929, 17.086], [3.668, 6.389, 16.302], [2.113, 0.699, 15.833], [7.886, 2.055, 16.12], [7.286, 0.212, 17.507], [3.696, 2.058, 16.206], [1.817, 5.845, 12.5], [5.834, 4.268, 17.469], [5.585, 8.151, 13.724], [7.449, 7.851, 17.925], [7.778, 6.934, 13.93], [9.694, 7.097, 16.312], [7.63, 6.711, 16.011], [2.303, 2.728, 20.062], [9.368, 9.489, 17.424], [9.348, 0.736, 15.674], [5.717, 6.085, 16.452], [0.565, 0.662, 17.775], [4.211, 0.154, 17.196], [2.716, 0.117, 12.62], [4.831, 9.775, 13.134]]}, "structure_after_r2SCAN": {"cell_angstrom": [10.5, 10.5, 29.0], "elements": "Si Si O O O Si O Si Si O O Si O O Si O O O O O O Si O O Si Si Si Si O O O Si O O O O Si O Si O O O O O Si O O O Si O O Si O Si O O Si O O O Si O Si O O O O O Si O Si O Hf O Hf O O O O O O O O O Hf Hf Hf Hf O O O O O O O Hf Hf Hf O O O O O Hf Hf O O O O Hf O Hf O O O Hf O Hf Hf O Hf O O Hf O O O O Hf Hf Hf O Hf O O O O O Hf O Hf O O O O O O Zr O Zr O Zr O Zr Zr O O O Zr O Pr O O O O Pr O", "tags": "11010011101110000100101101000010011000100000001101111100010111110011101111111111112121212122211211222122222122221212212212121221212111212111122211111111111111111111111", "positions_angstrom": [[9.075, 6.694, 12.616], [5.759, 7.568, 9.461], [6.332, 1.3, 5.147], [3.922, 4.598, 11.52], [5.314, 8.679, 8.355], [4.929, 1.329, 6.001], [4.496, 1.907, 11.591], [6.949, 3.459, 10.002], [0.846, 7.258, 16.002], [9.841, 3.925, 6.874], [6.48, 4.763, 10.844], [8.235, 1.279, 12.017], [1.521, 3.468, 11.32], [1.359, 10.039, 5.394], [8.41, 9.022, 7.342], [3.289, 8.158, 5.574], [5.456, 6.79, 6.371], [7.375, 2.263, 11.042], [3.045, 9.826, 7.587], [9.927, 9.384, 6.912], [4.504, 6.672, 9.927], [8.284, 3.799, 7.336], [3.036, 2.403, 9.413], [8.387, 10.272, 11.355], [10.483, 0.13, 6.039], [1.493, 7.212, 13.2], [7.74, 1.018, 5.922], [6.879, 6.454, 7.065], [4.402, 2.863, 6.081], [0.426, 1.409, 6.909], [1.216, 8.832, 15.842], [3.821, 6.833, 6.353], [3.861, 0.31, 5.311], [1.731, 6.607, 14.767], [9.379, 5.061, 12.524], [8.003, 7.577, 6.736], [0.567, 2.962, 7.301], [3.082, 6.84, 7.832], [1.534, 2.35, 10.1], [7.867, 2.301, 6.908], [8.279, 9.181, 8.934], [9.19, 0.723, 5.168], [6.716, 6.516, 8.684], [3.444, 5.372, 5.727], [4.472, 10.071, 8.36], [1.948, 3.514, 6.726], [8.401, 3.39, 14.316], [4.396, 0.208, 9.831], [2.856, 9.693, 5.957], [2.23, 8.535, 12.77], [5.663, 2.715, 9.33], [3.462, 5.821, 8.988], [6.491, 8.411, 10.663], [9.613, 3.57, 13.252], [8.104, 3.951, 8.928], [0.556, 2.949, 8.919], [3.469, 4.04, 6.676], [10.382, 7.417, 13.229], [7.447, 10.14, 6.704], [4.082, 7.856, 14.762], [5.39, 5.078, 12.04], [1.389, 0.936, 10.818], [2.344, 4.843, 11.317], [0.474, 3.315, 14.113], [3.98, 4.497, 8.182], [5.157, 0.792, 7.535], [2.157, 5.504, 9.849], [9.541, 2.21, 12.287], [4.439, 1.866, 9.986], [7.414, 4.981, 6.64], [8.077, 8.877, 10.538], [8.807, 7.569, 11.229], [7.382, 1.244, 19.236], [9.681, 5.828, 18.759], [7.763, 6.924, 19.403], [6.555, 8.718, 15.411], [4.446, 5.444, 18.274], [7.3, 2.729, 17.784], [7.352, 1.124, 13.392], [1.674, 6.456, 17.195], [5.924, 2.485, 19.988], [9.399, 7.998, 19.942], [2.424, 9.636, 23.53], [5.841, 2.475, 15.543], [2.422, 2.952, 22.005], [2.251, 9.953, 17.216], [5.921, 8.201, 22.01], [8.847, 4.129, 18.215], [4.172, 6.798, 21.524], [9.239, 0.318, 19.294], [9.423, 9.633, 23.535], [7.671, 9.32, 21.718], [2.421, 1.576, 23.477], [9.596, 2.872, 19.696], [3.701, 2.048, 14.008], [4.174, 0.287, 23.102], [0.54, 2.061, 15.676], [0.491, 1.264, 19.412], [2.422, 6.827, 23.48], [0.672, 9.32, 21.715], [0.675, 6.799, 21.524], [2.49, 8.13, 19.97], [0.672, 4.07, 21.712], [5.922, 2.953, 22.005], [7.673, 0.286, 23.103], [2.42, 4.385, 23.531], [7.67, 6.8, 21.524], [4.374, 2.807, 17.992], [4.171, 1.549, 21.521], [7.672, 5.536, 23.104], [0.674, 1.548, 21.519], [9.422, 2.952, 22.004], [2.275, 5.647, 19.546], [5.923, 4.381, 23.534], [5.75, 10.507, 19.172], [4.172, 5.536, 23.106], [7.673, 1.548, 21.52], [5.832, 9.424, 17.23], [0.673, 5.536, 23.102], [9.423, 6.823, 23.478], [0.745, 7.1, 19.321], [4.172, 4.07, 21.717], [1.899, 3.046, 16.879], [9.422, 8.202, 22.009], [7.092, 5.104, 18.877], [4.175, 9.323, 21.713], [9.422, 1.572, 23.473], [0.796, 8.768, 18.257], [2.423, 8.203, 22.008], [4.03, 7.027, 19.442], [0.673, 0.287, 23.101], [3.88, 4.406, 16.111], [4.208, 1.364, 19.431], [5.793, 4.028, 13.2], [5.922, 9.63, 23.539], [4.065, 8.126, 17.583], [9.423, 4.383, 23.532], [2.468, 0.322, 19.133], [5.539, 2.111, 13.267], [5.907, 7.752, 19.855], [2.779, 4.168, 18.291], [5.923, 1.57, 23.472], [7.673, 4.07, 21.715], [5.919, 6.822, 23.48], [7.84, 4.924, 16.468], [5.378, 6.593, 12.556], [9.623, 2.992, 16.77], [3.707, 6.505, 16.072], [2.165, 0.778, 15.518], [7.923, 2.088, 15.718], [7.342, 0.291, 17.203], [3.728, 2.181, 15.954], [1.811, 5.874, 12.393], [5.882, 4.351, 17.157], [5.559, 8.344, 13.569], [7.484, 7.958, 17.646], [7.869, 6.988, 13.706], [9.728, 7.203, 16.096], [7.666, 6.805, 15.741], [2.399, 2.804, 19.785], [9.419, 9.58, 17.081], [9.452, 0.791, 15.362], [5.744, 6.163, 16.098], [0.613, 0.746, 17.472], [4.248, 0.266, 16.957], [2.685, 0.26, 12.602], [4.946, 10.099, 13.084]]}, "notes_on_the_results": {"known_limit": "Where our DFT code holds a lanthanide's 4f shell in the core, it uses pslibrary's PAW files with an added f projector. That projector was set by agreement with VASP, so a repeat in VASP isn't wholly independent. "}, "run_times": ["melt and quench of 2 cells with the learned potential PET-MAD, 64 runs (167 atoms): 2,138 to 7,939 s each on 4 vCPUs (AMD EPYC, Intel Xeon).", "r²SCAN relaxation in our DFT code, 128 runs (167 atoms): 136 to 1,283 s each on 16 vCPUs (AMD EPYC, Intel Xeon).", "HSE06 single point in our DFT code, 4 runs (167 atoms): 531 to 1,352 s each on 16 vCPUs (AMD EPYC, Intel Xeon)."]}